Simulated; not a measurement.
{"formula": "CrNiRh", "space_group": "Imm2", "property": "relaxed structure and formation energy", "method": {"name": "r²SCAN", "program": "dft", "known_error": "On magnetic metals in our tests, it missed measured formation enthalpies by 0.08 eV per atom and volumes by 2% on average. Its competing phases and elements may have used any of our builds. Put on one zero, their energies agreed within 0.13 meV per atom in nine of ten, but about one magnetic run in fifty ended in another state."}, "notes": ["A learned potential took the relaxation's first steps, and DFT finished it. No distortion of lower symmetry was looked for, except any that an order of spins or orbitals brings, so the crystal may be unstable against one.", "The hull is built from a list of measured and predicted phases of these elements, in the same method. Most of those were relaxed by a learned potential and then loosely by DFT, which in a few left the potential's cell as it was.", "In our tests the cohesive energies of 22 transition metals missed by 0.4 eV per atom on average, and a compound carries its elements' errors in proportion.", "The states at the Fermi level are averaged over about 0.1 eV.", "The formation energy is relative to antiferromagnetic bcc Cr, ferromagnetic fcc Ni and fcc Rh.", "Our list of phases has no other structure of this formula, so none was compared.", "r²SCAN puts the magnetic metals Cr, Fe and Co too low in energy beside many of their compounds, so one that has been made can seem unstable, most of all where that element is among its competing phases. In our tests, the formation energies of CoSb, Co₂P, Zr₂Co, HfCo₂, FeGe, FeSi and Cr₃Si lay about 0.1 to 0.2 eV per atom above measured ones, but those of Pt's alloys with Cr or Fe (CrPt₃, FePt, FePt₃ and Fe₃Pt) lay about as far below.", "r²SCAN can give a metal moments that are too large, or that the real one lacks, and can choose the wrong order.", "r²SCAN's large moments on Cr made several metals' volumes over 5% too large in our tests."], "structure": {"cell": {"a": 2.643, "b": 3.605, "c": 7.817}, "sites": [["Cr", "2a", 0, 0, 0], ["Ni", "2a", 0, 0, 0.3362], ["Rh", "2a", 0, 0, 0.6691]], "relaxed_in": "r²SCAN", "before_relaxation": {"source": "a calculated one from the Alexandria database", "space_group": "Imm2", "cell": {"a": 2.615, "b": 3.609, "c": 7.792}, "sites": [["Cr", "2a", 0, 0, 0], ["Ni", "2a", 0, 0, 0.3391], ["Rh", "2a", 0, 0, 0.667]]}}, "values": {"formation_energy_eV_per_atom": -0.035, "energy_above_hull_meV_per_atom": 64, "cohesive_energy_eV_per_atom": 4.56, "band_gap_eV": 0.0, "states_at_fermi_level_per_eV_per_atom": 0.88, "unenhanced_sommerfeld_coefficient_mJ_per_K2_per_mol_of_atoms": 2.08, "density_g_per_cm3": 9.53, "volume_Å3_per_atom": 12.41, "magnetic_order": "antiferromagnetic", "kind_of_order_is_decided_in_this_method": true, "net_moment_μB_per_formula_unit": 0.0, "dimensions_of_bonding": 3, "is_polar": true, "nearest_neighbours_Å": {"Cr–Ni": 2.58, "Cr–Rh": 2.59}, "neighbours": {"Cr": "5 Ni (4 at 2.58 and 1 at 2.63 Å), 5 Rh (1 at 2.59 and 4 at 2.60 Å) and 2 Cr at 2.64 Å [cuboctahedron]", "Ni": "5 Cr (4 at 2.58 and 1 at 2.63 Å), 5 Rh (4 at 2.59 and 1 at 2.60 Å) and 2 Ni at 2.64 Å [cuboctahedron]", "Rh": "5 Cr (1 at 2.59 and 4 at 2.60 Å), 5 Ni (4 at 2.59 and 1 at 2.60 Å) and 2 Rh at 2.64 Å [cuboctahedron]"}, "lowest_mixture_of_other_formulas": [{"formula": "CrRh", "space_group": "P4/mmm", "share_of_atoms": 0.667, "formation_energy_eV_per_atom": -0.15, "structure_is_by_analogy": true}, {"formula": "Ni", "share_of_atoms": 0.333}], "energy_above_that_mixture_meV_per_atom": 64}, "run_times": {"relaxation_and_ground_state": ["The learned potential PET-OMat, first guess at the structure, which DFT may not use (3 atoms): 12 s on 4 vCPUs (AMD EPYC).", "r²SCAN single point, 2 runs (3 atoms, spin-polarised): 17 s (243 k-points) and 30 s (1,125 k-points, light settings) on 4 vCPUs (AMD EPYC).", "r²SCAN relaxation (3 atoms, 1,125 k-points, spin-polarised, 7 steps): 29 s on 4 vCPUs (AMD EPYC).", "r²SCAN relaxation, 4 runs (spin-polarised): from 19 s (6 atoms, 525 k-points, 6 steps) to 51 s (12 atoms, 315 k-points, 5 steps) on 16 vCPUs (AMD EPYC), summing to 2.1 min.", "r²SCAN single point, 8 runs (light settings): from 8 s (3 atoms, 1,125 k-points) to 20 s (3 atoms, 2,304 k-points, spin-polarised) on 4 vCPUs (AMD EPYC), summing to 1.9 min.", "r²SCAN single point, 9 runs (spin-polarised): from 13 s (6 atoms, 800 k-points, light settings) to 3.8 min (12 atoms, 2,048 k-points) on 16 vCPUs (AMD EPYC), summing to 7.1 min.", "r²SCAN single point with band energies, 2 runs (6 atoms, 4,096 k-points, bands at 439 k-points, spin-polarised): 41 to 45 s each on 16 vCPUs.", "Together these used 3.1 vCPU-hours."]}}